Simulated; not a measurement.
{"property": "core-level binding energies and their shifts (XPS)", "molecule": "COF2", "molecule_name": "carbonyl fluoride", "structure_from": "One conformer of a single free molecule, which r²SCAN+rVV10 in our DFT code relaxed from the learned potential OrbMol's. Some such vapours are largely dimers, and some of these compounds may never have been made.", "series": ["Core levels of fluorinating gases, as free molecules, changing the gas", "Core levels of compounds of C, as free molecules, changing the ligands"], "definition": "A binding energy is the energy that takes one electron out of that atom's core shell, with the other electrons relaxed and the nuclei held, as in the main line of an X-ray photoelectron spectrum (XPS). It counts from the vacuum level. A shift is this line less the other, so that a positive one is a higher binding energy. Its initial-state part is the change in the depth of the shell's Kohn–Sham level without a hole, and its final-state part is the rest, which is negative where the hole is better screened. Satellites, multiplets and vibrations are left out.", "method": "Plane-wave PAW DFT in VASP 6.6.1, in r²SCAN, HSE06, RPBE and PBEsol, all on that one structure, with a cutoff of 450 eV, real-space projectors, Gaussian smearing of 0.05 eV and a cube 13 Å wide, with the Coulomb kernel cut off. The PAW files are C, O and F. Each energy is the difference of two self-consistent total energies, with and without the hole (ΔSCF). The hole is spherical and has no spin, and the rest of the core is frozen. The runs have no spin. The electron leaves the molecule. With a hole the bands' fillings are held, with few or no empty bands, so VASP's warnings of too few bands and of their order are expected. The energy is minimised until a step gains under 3 meV, or for at most 40 steps (twice, if those still gain over 30), in PBEsol from the ground state's orbitals, and then in each other functional from the last one's. That aims at the state which grows out of the ground state, though where the hole pulls an empty level down, electrons can drift into it. Charges are Bader's, from critic2, and count the hole's own. They're only a rough guide to a shift, since a hole makes its atom's basin swell, and the border between two atoms of one element moves easily.", "scale": "The calculation gives only differences, so each functional is made to match one measured line of each element, which no shift depends on: C 1s at 290.84 eV in CH4 gas (as given by Wang and Chong, 2025); O 1s at 539.9 eV in H2O gas (as given by Ozaki et al., 2016); F 1s at 694.31 eV in HF gas (as given by Beach, 1985).", "known_errors": "Our lab check was on free molecules. r²SCAN missed 90 measured shifts between two gases or two atoms of one by 0.14 eV on average, or 7% of their mean size (HSE06 by 0.16 eV, RPBE by 0.21 eV and PBEsol by 0.17 eV), and by 0.8 at most, and had the right sign in 86 of the 86 of 0.2 eV or more. That met our own marks. On the molecules by which we chose the PAW files, r²SCAN's shifts differed on average from those of all-electron PySCF, whose whole core relaxes, by 0.05 eV for C (1%; 10 molecules; 0.03 eV in the final-state part alone), 0.03 eV for O (2%; 8 molecules; 0.05 eV in the final-state part alone) and 0.03 eV for F (3%; 8 molecules; 0.01 eV in the final-state part alone). A line also depends on its structure: bonds 0.02 Å shorter moved one molecule's Hf 4f by 0.22 eV.", "second_code": "PySCF repeated the shifts on the same structures, also with a spherical hole that has no spin, but always in the line's own shell, and with the whole core relaxed. Its r²SCAN has all electrons, scalar relativity (X2C), and Dyall's triple-zeta basis, with its core functions on the hole's atom. That missed 84 of our check's measured shifts by 0.14 eV on average, or 7%, where VASP's r²SCAN missed them by 0.13. Its CCSD(T) correlates the valence of a Hartree–Fock state, in which our own script holds the hole as a fixed potential. It has no relativity, and def2-TZVP, which is uncontracted on the hole's atom. That missed 59 of our check's measured shifts by 0.07 eV on average, or 3%, where VASP's r²SCAN missed them by 0.10.", "lines": [{"line": "C 1s", "atom": "C1", "which_is": "C bonded to O and 2 F", "atoms_like_it_with_itself": 1, "bond_lengths_ang": {"O": [1.17], "F": [1.32, 1.32]}, "binding_energy_eV": {"r²SCAN": 299.54, "HSE06": 299.81, "RPBE": 299.05, "PBEsol": 299.25}, "shifts": [{"from": "free CH4's C bonded to 4 H", "eV": {"r²SCAN": 8.7, "HSE06": 8.97, "RPBE": 8.21, "PBEsol": 8.41}, "initial-state_part_in_r²SCAN_eV": 7.85, "final-state_part_in_r²SCAN_eV": 0.85}], "that_shift_in_PySCF": {"eV": {"r²SCAN": 8.57, "CCSD(T)": 8.85}}, "in_r²SCAN": {"bader_charge_without_and_with_the_hole_e": [2.43, 1.34]}}, {"line": "O 1s", "atom": "O2", "which_is": "O bonded to C", "atoms_like_it_with_itself": 1, "bond_lengths_ang": {"C": [1.17]}, "binding_energy_eV": {"r²SCAN": 540.6, "HSE06": 540.65, "RPBE": 540.42, "PBEsol": 540.61}, "shifts": [{"from": "free H2O's O bonded to 2 H", "eV": {"r²SCAN": 0.7, "HSE06": 0.75, "RPBE": 0.52, "PBEsol": 0.71}, "initial-state_part_in_r²SCAN_eV": 1.36, "final-state_part_in_r²SCAN_eV": -0.66}], "that_shift_in_PySCF": {"eV": {"r²SCAN": 0.62, "CCSD(T)": 0.81}}, "in_r²SCAN": {"bader_charge_without_and_with_the_hole_e": [-1.14, -0.59]}}, {"line": "F 1s", "atom": "F3", "which_is": "F bonded to C", "atoms_like_it_with_itself": 2, "bond_lengths_ang": {"C": [1.32]}, "binding_energy_eV": {"r²SCAN": 695.54, "HSE06": 695.55, "RPBE": 695.32, "PBEsol": 695.48}, "shifts": [{"from": "free HF's F bonded to H", "eV": {"r²SCAN": 1.23, "HSE06": 1.24, "RPBE": 1.01, "PBEsol": 1.17}, "initial-state_part_in_r²SCAN_eV": 2.36, "final-state_part_in_r²SCAN_eV": -1.13}], "that_shift_in_PySCF": {"eV": {"r²SCAN": 1.23, "CCSD(T)": 1.25}}, "in_r²SCAN": {"bader_charge_without_and_with_the_hole_e": [-0.64, 0.09]}}], "agreement_of_the_functionals": {"shifts_whose_sign_they_agree_on": 3, "shifts_whose_sign_they_disagree_on": 0, "their_mean_span": "0.41 eV, or 12% of the shifts' mean size"}, "structure": {"about": "In Å. The atoms with lines are numbered.", "atoms": ["C1 0.00 0.00 0.00", "O2 -1.05 -0.51 0.03", "F3 0.51 0.68 -1.00", "F 0.89 0.00 0.97"]}, "run_times": ["a molecule's ground state and core hole in PySCF, in r²SCAN, 3 runs (4 atoms): 29 to 51 s each on 16 vCPUs (AMD EPYC).", "a molecule's ground state and core hole in PySCF, in CCSD(T), 3 runs (4 atoms): 46 to 77 s each on 16 vCPUs (AMD EPYC, Intel Xeon)."]}